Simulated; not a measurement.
{"formula": "NaNpCl6", "space_group": "C2/m", "property": "electric field gradients and quadrupole couplings", "method": {"name": "r²SCAN+rVV10", "program": "dft", "known_error": "In our tests on 74 crystals, none a known magnet or with a U, 83 quadrupole couplings lay typically 10% from the measured ones, but small ones can be far off, and in four salts with nearly degenerate d orbitals Fe's Mössbauer splittings were mostly 1.6 to 3 times too large."}, "notes": ["The gradients are for atoms at rest. Vzz is the tensor's principal value of largest size. A coupling is the size of eQVzz/h, for the isotope's tabulated quadrupole moment Q (Stone, IAEA, INDC(NDS)-0833, 2021). A site's number counts its element's sites in the structure's order.", "Spin–orbit coupling is left out, which can move the gradients at and beside Np. In our tests it moved some heavy elements' by next to nothing, and Bi's in Bi₂Se₃ by over half.", "The gradients are those of the magnetic state, whose order, uneven filling of the orbitals or slight distortion can give a site a gradient or an asymmetry that the structure's symmetry forbids. Where it makes a site's atoms differ, the largest is given. An NQR line leaves out the hyperfine field of that order, which would split it.", "The remaining notes are on the crystal's structure and ground state.", "A partly filled 5f shell has several states in r²SCAN, and a calculation can end in one that is up to 0.1 eV per atom above the lowest, with another gap and another ranking of the magnetic orders.", "The ground state's moments on neptunium are the spins alone, without the orbital moments that spin–orbit coupling brings. The real moments on neptunium, and their order, may be quite different, or they may vanish.", "r²SCAN puts the filled 5f levels of neptunium too high and the empty ones too low, so the real gap may be much wider than r²SCAN's, as it was by 1.5 to 2 eV in our tests of three dioxides.", "With spin–orbit coupling a gap in r²SCAN+rVV10 is usually too narrow, so it needn't be nearer the real one than the gap without.", "r²SCAN+rVV10 can choose the wrong magnetic order, or give one to a crystal that really has none."], "caution": "The crystal's structure or ground state is in some doubt; see the notes after the results.", "structure": {"cell": {"a": 6.65, "b": 10.794, "c": 6.542, "beta": 106.35}, "sites": [["Na", "2a", 0, 0, 0], ["Np", "2d", 0, 0.5, 0.5], ["Cl", "4i", 0.2465, 0, 0.7213], ["Cl", "8j", 0.2141, 0.3372, 0.743]], "relaxed_in": "r²SCAN+rVV10", "starting_structure": "a calculated one from the Alexandria database"}, "values": {"sites": {"Na": {"Vzz_1e21_V_per_m2": -0.36, "asymmetry": 0.51, "isotope": "23Na", "quadrupole_coupling_size_MHz": 0.899, "highest_NQR_line_MHz": 0.469}, "Np": {"Vzz_1e21_V_per_m2": null}, "Cl1": {"Vzz_1e21_V_per_m2": 7.17, "asymmetry": 0.29, "Vzz_axis": "along its bonds to Na and Np", "isotope": "35Cl", "quadrupole_coupling_size_MHz": 14.2, "highest_NQR_line_MHz": 7.18}, "Cl2": {"Vzz_1e21_V_per_m2": 6.24, "asymmetry": 0.46, "Vzz_axis": "towards a neighbouring Np", "isotope": "35Cl", "quadrupole_coupling_size_MHz": 12.3, "highest_NQR_line_MHz": 6.38}}}, "ground_state": {"method": "r²SCAN+rVV10", "program": "dft", "energy_above_hull_meV_per_atom": 23, "magnetic_order": "ferromagnetic", "kind_of_order_is_decided_in_this_method": false}, "notes_on_the_results": {"notes": ["In 10²¹ V/m², Vzz comes out as −9.92 (asymmetry 0.74) at Np. That isn't given as a value, since the f shell may be partly filled, and this calculation can't be relied on for which of its orbitals are filled.", "By Löwdin's projections, Cl1's p orbital along the axis of Vzz holds 1.68 electrons, and the two across it 1.82 each on average; Cl2's p orbital along the axis of Vzz holds 1.67 electrons, and the two across it 1.82 each on average. These counts move charge from anions to cations, so they compare only between sites with like neighbours, and to about 0.03 electron. In our tests an imbalance of under 0.2 electron followed the gradient poorly.", "The remaining notes are on the crystal's structure and ground state.", "The magnetic order is undecided, since the states that were compared may fill their orbitals differently."]}, "run_times": {"this_property": ["r²SCAN+rVV10 single point with electric field gradients (8 atoms, 192 k-points, spin-polarised): 31 s on 16 vCPUs (AMD EPYC).", "r²SCAN+rVV10 single point (8 atoms, 192 k-points, spin-polarised): 33 s on 16 vCPUs (Intel Xeon).", "Together these used 17 vCPU-minutes."]}}